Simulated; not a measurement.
{"formula": "LaSc5Ru6", "space_group": "Immm", "property": "orbital make-up of the electronic states", "method": {"name": "r²SCAN, with Löwdin's projections of the states", "program": "our DFT code", "known_error": "In our tests on 61 crystals, our DFT code and VASP agreed within 0.05 eV on a centre and 1 point on a share nine times in ten, but another choice of orbitals often changes a share by 10 to 60% of itself, and typically moves a centre by 0.1 eV, or by 0.3 for an early metal's d and 0.7 for a metal's p."}, "notes": ["Our DFT code projects the states on free atoms' orbitals, made orthogonal by Löwdin's method, and our own script averages over energy, so counts and shares are approximate.", "A shell's centre is the mean energy of the middle 80% of its filled states, over all its element's atoms, and its marks are the means around their 10% and 90% points. Its count includes its share of the bonds, so a formally empty shell has one too.", "Energies are from the Fermi level, and states are counted down to −12 eV, or −17 for La 5d and Sc 3d. A shell may have gaps between its marks, so its centre is a mean and needn't be a level. Weight in a distant band can pull a mark far out, and the centre too.", "Densities of states are of both spins, and are converged to about 5%, except beside narrow peaks and in dips. Those at the Fermi level are averaged over about 0.1 eV, so beside a steep edge they take in its tail.", "The rest of the states lies in shells that aren't named, such as most elements' outer s, or in no orbital, as between the atoms. Most metals' empty p shells aren't projected on, so their neighbours' counts and shares take in part of that weight.", "The d shells of La and Sc are wide enough to take in part of the neighbours' states, so their weight in the filled states and at the Fermi level can be too high.", "The f shell of La is empty in the free atom, so its count is mixed in from other states, and its weight in the filled states and at the Fermi level depends much on the projection."], "values": {"filled_shells": {"La 5d": {"electrons_per_atom": 2.7, "centre_eV": -2.44, "lower_mark_eV": -3.6, "upper_mark_eV": -0.7}, "La 4f": {"electrons_per_atom": 0.4, "centre_eV": -1.4, "lower_mark_eV": -2.7, "upper_mark_eV": -0.4}, "Sc 3d": {"electrons_per_atom": 1.8, "centre_eV": -1.83, "lower_mark_eV": -3.2, "upper_mark_eV": -0.5}, "Ru 4d": {"electrons_per_atom": 7.5, "centre_eV": -1.76, "lower_mark_eV": -3.1, "upper_mark_eV": -0.6}}, "states_at_the_fermi_level_per_eV_per_atom": 0.5, "mean_states_per_eV_per_atom_in_ranges_from_the_fermi_level": {"−1.5 to 0 eV": 1.37, "−0.3 to 0 eV": 0.69, "0 to 0.3 eV": 0.46, "0 to 1.5 eV": 0.35}, "shares_at_the_fermi_level_percent": {"Ru 4d": 46, "Sc 3d": 24, "La 5d": 6, "La 4f": 1, "the rest": 24}, "states_at_the_fermi_level_per_eV_per_atom_of_its_element": {"La 5d": 0.33, "La 4f": 0.043, "Sc 3d": 0.29, "Ru 4d": 0.46}}, "structure": {"cell": {"a": 4.574, "b": 6.486, "c": 13.773}, "sites": [["La", "2a", 0, 0, 0], ["Sc", "2d", 0.5, 0, 0.5], ["Sc", "4i", 0, 0, 0.3344], ["Sc", "4j", 0.5, 0, 0.1748], ["Ru", "4h", 0, 0.248, 0.5], ["Ru", "8l", 0, 0.2516, 0.1678]], "relaxed_in": "r²SCAN", "starting_structure": "a calculated one from the Alexandria database"}, "ground_state": {"method": "r²SCAN", "program": "our DFT code", "energy_above_hull_meV_per_atom": 38, "magnetic_order": "none"}, "notes_on_the_results": {"notes": ["Within 1.5 eV of the Fermi level the density of states, per eV and atom and averaged over about 0.1 eV, is highest (1.89) at −0.95 eV. Within 1.5 eV of the Fermi level it is lowest (0.25) at +1.10 eV."]}, "run_times": {"this_property": ["Our DFT code, r²SCAN single point with density of states (12 atoms, 8×8×8 k-mesh, 15×15×15 k-mesh for the density of states): 54 s on 16 vCPUs (AMD EPYC)."]}}